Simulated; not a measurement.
{"material": "A free film of θ (C2/m) Al2O3 with (001) faces, 6 layers of cations thick, in a 2×1 cell, at its crystal's own lattice, with 1 × (O replaced by 2 F) on each face of the cell", "series": ["A free film of θ (C2/m) Al2O3 with (001) faces, 6 layers of cations thick, in a 2×1 cell, at its crystal's own lattice, with both faces ended alike. What changes is the ending.", "A free film of θ (C2/m) Al2O3 with (001) faces, 6 layers of cations thick, in a 2×1 cell, at its crystal's own lattice, with n × (O replaced by 2 F) on each face of the cell. What changes is the number n."], "method": "Plane-wave PAW DFT in VASP 6.6.1, with static nuclei and a 600 eV cutoff, on a neutral periodic film of Al24O34F4 with 14 Å of vacuum and a dipole correction. It was cut from the crystal's r²SCAN+rVV10 structure (indexed on a cell of 11.771, 2.904 and 5.610 Å at 90.0°, 104.0° and 90.0°), with a face of 5.807 × 6.062 Å at 76.1°. Energies are on a 2×2 k-mesh that is shifted off Γ. Levels are on a 2×2 one with Γ, which can miss a band's edge, and so are HSE06's energies, as differences from r²SCAN+rVV10's. One-shot HSE06 is HSE06's energy and levels on r²SCAN+rVV10's orbitals, without self-consistency. There is no vibrational energy, substrate or electrode. The learned potential PET-MAD, with an electrostatic term of ours, relaxed 598 arrangements of a face on 2 cuts of the crystal, with the inside held, and then 36 whole films. It also relaxed 1 start made from the forms that like films take at another thickness or strain, in a smaller cell or in a like compound. With steps from PET-MAD, r²SCAN+rVV10 relaxed 3 structures, and this is the lowest that keeps the phase. The others ended +0.06 and +1.45 eV from it. No larger cell was searched, and no other phase unless this film or a like one fell into it. Its cations were cut only as they can be in the face's smallest cell. Every atom was free, with no symmetry. The other functionals' values are single points on that structure and on its crystal's. By our own marks, a film keeps its phase if at most a twentieth of its middle layers' bonds break, as few are new, and as vectors they lie within 0.35 Å of the crystal's on average. A bond that moves by over 1.2 Å counts as broken.", "known_errors": ["We have no measured energy for this sort of ending.", "The crystals' ionisation energies in HSE06, one-shot or self-consistent, against 9 from photoemission on oxides and GaN: 7% off on average (our mark is 10%), and 3 are too large in size; the changes between them are 71% off (mark 50%), and 24 of 27 go the right way. This missed our marks.", "A search with twice the effort, from another seed, found a lower form, by over 0.02 J/m², in 3 of 34 films with an ending or moved ions that keep their phase. The largest gain was 0.09 J/m², or 8% of their mean surface energy.", "The records give the forms so found, but a film with no such start may have missed as much.", "In PBEsol, Quantum ESPRESSO's energies for each area differ from VASP's by 1.1% on average, in 82 of our bare films.", "On average over the 27 of our bare Al2O3 films that had both, one-shot HSE06 differs from self-consistent HSE06 by 0.2% in the energy for each area, +0.06 eV (+0.8%) in the ionisation energy and -0.01 eV (-0.2%) in the gap."], "thickness_at_the_crystal's_density_nm": 1.63, "r²SCAN+rVV10_phase": "Of the 56 bonds that its middle has as cut, it has broken 0, and it has made 0 new. As vectors they lie 0.03 Å from the crystal's. The coordination there is 4.9. So it keeps its phase.", "energies": {"about": "The film's energy over that of its crystal and the gases, for the area of its two faces, so it's their mean. The cell takes up 4 HF and gives off 2 H2O, as free molecules at 0 K.", "surface_energy_J_per_m2": {"r²SCAN+rVV10": 0.661, "r²SCAN": 0.48, "PBEsol": 0.548, "LDA": 0.575, "one-shot HSE06": 0.441, "spread_as_percent_of_the_main_value": 33}, "the_compound's_usual_phase": "α (corundum, R-3c)", "the_film's_energy_over_that_phase's_crystal_and_the_gases_meV_per_cation": {"r²SCAN+rVV10": 194.4, "r²SCAN": 139.8, "PBEsol": 192.0, "LDA": 230.1, "one-shot HSE06": 123.6}, "its_own_crystal's_part_of_that_meV_per_cation": {"r²SCAN+rVV10": 76.9, "r²SCAN": 54.6, "PBEsol": 94.7, "LDA": 127.8, "one-shot HSE06": 45.1}, "coverage": "2.93 × (O replaced by 2 F) per nm²", "energy_of_the_change_from_the_bare_film_eV": {"for": "each (O replaced by 2 F)", "r²SCAN+rVV10": -2.781, "r²SCAN": -2.707, "PBEsol": -2.479, "LDA": -2.837, "one-shot HSE06": -2.482, "methods_agree_on_the_sign": "yes"}}, "r²SCAN+rVV10_stress": {"about": "The film's stress beyond its crystal's, as the mean of its two faces. It's positive where a face would shrink, and x is along the cell's first axis.", "surface_stress_N_per_m": {"xx": -3.59, "yy": -0.99, "xy": -0.22}}, "levels_eV": {"the_top's_vacuum_over_the_bottom's": {"r²SCAN+rVV10": 0.0, "r²SCAN": 0.0, "PBEsol": 0.0, "LDA": 0.0}, "about_the_edges": "Against the vacuum beside each face. The film's own edges are its last filled and first empty levels, wherever in the film they lie. The crystal's edges are those of the bulk, placed by the mean potential at the middle layers' cations, so they leave out surface states and confinement.", "the_film's_own_edges": {"r²SCAN+rVV10": {"top": {"ionisation_energy": 7.36, "electron_affinity": 2.92}, "bottom": {"ionisation_energy": 7.36, "electron_affinity": 2.92}, "gap": 4.44}, "one-shot HSE06": {"top": {"ionisation_energy": 8.25, "electron_affinity": 2.74}, "bottom": {"ionisation_energy": 8.25, "electron_affinity": 2.74}, "gap": 5.51}}, "the_crystal's_edges": {"r²SCAN+rVV10": {"top": {"ionisation_energy": 8.35, "electron_affinity": 2.79}, "bottom": {"ionisation_energy": 8.35, "electron_affinity": 2.79}, "gap": 5.56}, "one-shot HSE06": {"top": {"ionisation_energy": 9.2, "electron_affinity": 2.63}, "bottom": {"ionisation_energy": 9.2, "electron_affinity": 2.63}, "gap": 6.57}}, "change_in_the_crystal's_ionisation_energy_from_the_bare_film_as_the_faces'_mean": {"r²SCAN+rVV10": -0.12, "one-shot HSE06": -0.12, "methods_agree_on_the_sign": "yes"}}, "r²SCAN+rVV10_structure": {"about": "Coordinations are Hoppe's effective ones, with their weighted bond lengths. An anion's charge is Bader's, with its hydrogens'. A face's anions are those down to 1.2 Å under its outer layer of cations.", "space_group_within_0.05_A": "P-1", "its_cut_leaves_two_like_faces": true, "the_crystal": {"coordination": 4.9, "bond_A": 1.85, "bader_charge_e": 2.5, "anions": ["8 O on 3 cations at 1.81 Å, -1.66 e", "4 O on 4 cations at 1.93 Å, -1.68 e"]}, "layers_of_cations_from_the_top": {"coordination": [4.4, 4.9, 4.9, 4.9, 4.9, 4.4], "bond_A": [1.787, 1.841, 1.85, 1.85, 1.841, 1.787], "bader_charge_e": [2.5, 2.5, 2.5, 2.5, 2.5, 2.5]}, "spacings_between_them_A": [2.835, 2.588, 2.834, 2.588, 2.835], "their_changes_from_the_crystal's_percent": [-0.1, -0.6, -0.1, -0.6, -0.1], "each_face's_anions_and_any_foreign_ones_inside": {"top": ["2 F on 2 cations at 1.82 Å, -0.88 e", "1 O on 2 cations at 1.70 Å, -1.61 e", "4 O on 3 cations at 1.79 Å, -1.66 e"], "bottom": ["2 F on 2 cations at 1.82 Å, -0.88 e", "1 O on 2 cations at 1.70 Å, -1.61 e", "4 O on 3 cations at 1.79 Å, -1.66 e"]}, "cell_A": [[5.807, 0.0, 0.0], [1.452, 5.886, 0.0], [0.0, 0.0, 30.5]], "fractional_positions": {"F": "0.6718 0.4023 0.7710; 0.9859 0.0797 0.7462; 0.3202 0.6950 0.2538; 0.6341 0.3724 0.2290", "O": "0.4525 0.0903 0.7516; 0.3324 0.6744 0.7309; 0.8298 0.6890 0.7298; 0.1581 0.3534 0.6982; 0.6699 0.3254 0.6918; 0.5235 0.9020 0.6616; 0.0255 0.9071 0.6605; 0.3587 0.5529 0.6307; 0.8640 0.5537 0.6306; 0.2078 0.1710 0.6019; 0.7071 0.1695 0.6004; 0.5405 0.8350 0.5778; 0.0415 0.8362 0.5774; 0.8855 0.4543 0.5458; 0.3868 0.4547 0.5457; 0.2275 0.0898 0.5192; 0.7276 0.0869 0.5191; 0.5780 0.6874 0.4809; 0.0781 0.6846 0.4808; 0.9186 0.3196 0.4543; 0.4200 0.3200 0.4542; 0.2642 0.9381 0.4226; 0.7652 0.9393 0.4222; 0.5986 0.6049 0.3996; 0.0979 0.6033 0.3981; 0.4420 0.2207 0.3694; 0.9472 0.2215 0.3693; 0.2803 0.8674 0.3395; 0.7823 0.8725 0.3384; 0.6360 0.4493 0.3082; 0.1479 0.4213 0.3018; 0.4762 0.0857 0.2702; 0.9735 0.1003 0.2691; 0.8536 0.6844 0.2484", "Al": "0.4317 0.3577 0.7313; 0.8876 0.3772 0.7287; 0.5339 0.8526 0.7209; 0.0487 0.8286 0.7161; 0.1508 0.3956 0.6413; 0.6493 0.4009 0.6374; 0.7826 0.8649 0.6235; 0.2860 0.8639 0.6230; 0.4643 0.1418 0.5562; 0.9644 0.1408 0.5561; 0.0957 0.6156 0.5369; 0.5957 0.6169 0.5366; 0.7097 0.1574 0.4634; 0.2097 0.1587 0.4631; 0.3411 0.6336 0.4439; 0.8413 0.6326 0.4438; 0.0199 0.9105 0.3770; 0.5233 0.9095 0.3765; 0.6566 0.3735 0.3626; 0.1551 0.3788 0.3587; 0.2572 0.9461 0.2839; 0.7720 0.9221 0.2791; 0.4183 0.3975 0.2713; 0.8742 0.4170 0.2687"}}, "notes_on_the_results": {"doubts": ["It lies on another cut of the crystal than the one that breaks the fewest bonds, on which it ended higher or left its phase. Like films may lie on either cut, and a difference between them can be mainly due to that."]}, "run_times": ["a crystal's r²SCAN+rVV10 relaxation in VASP, with steps from PET-MAD (10 atoms): 394 s on 16 vCPUs (Intel Xeon).", "a search of the faces with the learned potential PET-MAD, 7 runs (30 to 62 atoms): 96 to 349 s each on 16 vCPUs (AMD EPYC, Intel Xeon).", "a film's r²SCAN+rVV10 relaxation in VASP, with steps from PET-MAD, 9 runs (30 to 62 atoms): 283 to 693 s each on 16 vCPUs (AMD EPYC, Intel Xeon).", "relaxations with the learned potential PET-MAD, 6 runs (30 to 62 atoms): 19 to 42 s each on 8 vCPUs (AMD EPYC, Intel Xeon).", "a film's single points in VASP, in r²SCAN+rVV10, r²SCAN, PBEsol and the LDA, with Bader's charges by critic2, 2 runs (30 to 62 atoms): 188 to 713 s each on 16 vCPUs (AMD EPYC).", "a film's one-shot HSE06 single point in VASP, after one in r²SCAN+rVV10, 2 runs (30 to 62 atoms): 105 to 712 s each on 16 vCPUs (AMD EPYC, Intel Xeon).", "a crystal's single points in VASP, in r²SCAN+rVV10, r²SCAN, PBEsol and the LDA, with Bader's charges by critic2, 2 runs (10 to 20 atoms): 132 to 176 s each on 16 vCPUs (AMD EPYC).", "a crystal's one-shot HSE06 single point in VASP, after one in r²SCAN+rVV10 (20 atoms): 112 s on 16 vCPUs (Intel Xeon).", "a crystal's one-shot HSE06 single point in VASP, after one in r²SCAN+rVV10, 3 runs (10 atoms): 70 to 212 s each on 8 vCPUs (AMD EPYC).", "a crystal's r²SCAN+rVV10 relaxation in VASP, with steps from PET-MAD (10 atoms): 409 s on 8 vCPUs (AMD EPYC).", "a crystal's single points in VASP, in r²SCAN+rVV10, r²SCAN, PBEsol and the LDA, with Bader's charges by critic2, 2 runs (10 atoms): 143 to 185 s each on 8 vCPUs (AMD EPYC).", "a film's HSE06 single point in VASP, after one in r²SCAN+rVV10 (30 atoms): 466 s on 32 vCPUs (AMD EPYC).", "a crystal's HSE06 single point in VASP, after one in r²SCAN+rVV10 (10 atoms): 370 s on 16 vCPUs (AMD EPYC).", "a molecule's r²SCAN+rVV10 relaxation in VASP, and its single points in the other functionals, 2 runs (2 to 3 atoms): 457 to 496 s each on 16 vCPUs (AMD EPYC)."]}